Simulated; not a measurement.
{"formula": "Ba2Co(BO3)2", "space_group": "C2/m", "property": "band gap and magnetic moments under pressure", "method": {"name": "r²SCAN+U (U = 2.3 eV on Co), from cells of slightly less and more volume with the shape and atoms relaxed, at 0 K", "program": "dft", "known_error": "In our tests of r²SCAN on nine mostly stiff crystals without moments, the gap's dE/d ln V was on average 1.0 eV from the measured one and its dE/dP 7 meV per GPa, though a soft crystal's error per GPa can be many times that, and those tests say nothing of a magnet's slopes."}, "notes": ["The remaining notes are on the crystal's structure and ground state.", "In our tests on oxides, the gap in r²SCAN with a U missed measured ones by 0.5 eV on average, and was about as often too wide as too narrow.", "r²SCAN+U can choose the wrong magnetic order, or give one to a crystal that really has none."], "structure": {"cell": {"a": 9.435, "b": 5.296, "c": 6.264, "beta": 117.88}, "sites": [["Ba", "4i", 0.2165, 0, 0.6753], ["Co", "2a", 0, 0, 0], ["B", "4i", 0.4236, 0, 0.23], ["O", "4i", 0.269, 0, 0.1992], ["O", "8j", 0.0024, 0.2739, 0.2449]], "relaxed_in": "r²SCAN+U (U = 2.3 eV on Co)", "starting_structure": "a calculated one from the Open Quantum Materials Database"}, "values": {"gap_slope_with_pressure_meV_per_GPa": 16.7, "gap_slope_with_log_volume_eV": -1.29, "least_direct_gap_slope_with_log_volume_eV": -1.33, "log_moment_slope_with_log_volume": -0.03, "hydrostatic_bulk_modulus_GPa": 77.0}, "ground_state": {"method": "r²SCAN+U", "program": "dft", "energy_above_hull_meV_per_atom": 0, "band_gap_eV": 3.42, "magnetic_order": "antiferromagnetic"}, "notes_on_the_results": {"notes": ["With 2% less and more volume (steps of 0.02 in ln V), and the shape and atoms relaxed, in the same magnetic order, the pressure changes by +1.68 and −1.40 GPa, which is a bulk modulus of 77.0 GPa. Each 1% of volume changes a by 0.38%, b by −0.05% and c by 0.51%, and the angles too.", "The r²SCAN+U gap changes by +24 meV when squeezed and by −28 meV when stretched, so dE/d ln V is −1.29 eV and dE/dP is 16.7 meV per GPa.", "The least direct gap changes by +25 meV when squeezed and by −28 meV when stretched, so its dE/d ln V is −1.33 eV and its dE/dP is 17.3 meV per GPa.", "The integral of the spin density's size, which is 0.27 μB per atom, changes by +0.05% when squeezed and by −0.06% when stretched, so d ln m/d ln V is −0.03."]}, "run_times": {"this_property": ["r²SCAN+U relaxation in a fixed cell, 11 runs (22 atoms, 144 k-points, spin-polarised): from 33 s (2 steps) to 82 s (6 steps) on 16 vCPUs, summing to 12 min.", "r²SCAN+U single point with band energies, 3 runs (22 atoms, 144 k-points, spin-polarised): from 34 s (bands at 82 k-points) to 63 s (bands at 83 k-points) on 16 vCPUs, summing to 2.3 min.", "Together these used 3.8 vCPU-hours."]}}